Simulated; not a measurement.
{"formula": "YSc5", "space_group": "R32", "property": "Bader charges", "method": {"name": "r²SCAN, with Bader's analysis of the density", "program": "our DFT code", "known_error": "In our tests on over 100 crystals, our DFT code's and VASP's mean charges of an element differed by 0.01 e in the median, and by about 0.3 e at most, in perchlorates, where our DFT code's match a calculation with all the electrons."}, "notes": ["A Bader charge is not an oxidation state: in a salt it's usually smaller, and in an alloy it also counts how the atoms share the space.", "Our own script averages the atoms' charges, and gives any maximum of the density on a bond between two like atoms of a non-metal or metalloid to those atoms.", "Electrons between the atoms, as in an electride, count as an atom's unless the density has a maximum there.", "The remaining notes are on the crystal's structure and ground state.", "r²SCAN can give a metal moments that are too large, or that the real one lacks, and can choose the wrong order."], "caution": "Some of these results are doubtful; see the notes after them.", "values": {"mean_charges_e": {"Y": null, "Sc": null}, "mean_basin_volumes_Å3": {"Y": 26.8, "Sc": 24.3}, "electrons_outside_the_atoms_per_formula_unit": null}, "structure": {"cell": {"a": 5.803, "c": 16.267}, "sites": [["Y", "3a", 0, 0, 0], ["Sc", "6c", 0, 0, 0.3317], ["Sc", "9e", 0.6741, 0, 0.5]], "relaxed_in": "r²SCAN", "starting_structure": "a calculated one from the Alexandria database"}, "ground_state": {"method": "r²SCAN", "program": "our DFT code", "energy_above_hull_meV_per_atom": 28, "magnetic_order": "ferromagnetic"}, "notes_on_the_results": {"notes": ["The density has maxima away from the nuclei, whose 1.12 electrons per formula unit belong to no atom.", "Some are so faint that a small change of the density could remove them. Y has +0.31 e with them and about +0.04 without and Sc has +0.16 e with them and about −0.01 without, so these charges are not settled.", "The basins leave out 6% of the cell, where the density is under 0.001 electrons per bohr³ or belongs to no atom."]}, "run_times": {"this_property": ["Our DFT code, r²SCAN single point with Bader charges (6 atoms, 864 k-points, spin-polarised): 44 s on 16 vCPUs (AMD EPYC)."]}}